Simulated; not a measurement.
{"formula": "Sc4AuC2Bi", "space_group": "P-6m2", "property": "Bader charges", "method": {"name": "r²SCAN, with Bader's analysis of the density", "program": "our DFT code", "known_error": "In our tests on over 100 crystals, our DFT code's and VASP's mean charges of an element differed by 0.01 e in the median, and by about 0.3 e at most, in perchlorates, where our DFT code's match a calculation with all the electrons."}, "notes": ["A Bader charge is not an oxidation state: in a salt it's usually smaller, and in an alloy it also counts how the atoms share the space.", "Our own script averages the atoms' charges, and gives any maximum of the density on a bond between two like atoms of a non-metal or metalloid to those atoms.", "Electrons between the atoms, as in an electride, count as an atom's unless the density has a maximum there.", "The values leave out spin–orbit coupling."], "caution": "The crystal's structure or ground state is in some doubt; see the notes after the results.", "structure": {"cell": {"a": 3.43, "c": 13.98}, "sites": [["Sc", "2g", 0, 0, 0.3197], ["Sc", "2h", "1/3", "2/3", 0.1494], ["Au", "1a", 0, 0, 0], ["C", "2i", "2/3", "1/3", 0.2388], ["Bi", "1d", "1/3", "2/3", 0.5]], "relaxed_in": "r²SCAN", "starting_structure": "a calculated one from the Open Quantum Materials Database"}, "values": {"mean_charges_e": {"Sc": 1.66, "Au": -1.24, "C": -2.25, "Bi": -0.91}, "mean_basin_volumes_Å3": {"Sc": 10.7, "Au": 28.6, "C": 18.6, "Bi": 34.0}}, "ground_state": {"method": "r²SCAN", "program": "our DFT code", "energy_above_hull_meV_per_atom": 15, "magnetic_order": "ferromagnetic", "kind_of_order_is_decided_in_this_method": false}, "notes_on_the_results": {"notes": ["The remaining notes are on the crystal's structure and ground state.", "The magnetic order is undecided, since a rougher run with opposed spins, which are slight within the atomic spheres, ended near or below parallel spins and wasn't followed up. DFT often gives a metal weak moments that the real one lacks, so this one's may not be real."]}, "run_times": {"this_property": ["Our DFT code, r²SCAN single point with Bader charges (8 atoms, 784 k-points, spin-polarised): 77 s on 4 vCPUs (AMD EPYC)."]}}